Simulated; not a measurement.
{"fragment": "Cu(hfac)(cod)", "formula": "CuC13H13O2F6", "covered_by": "hfac*, 3 in the cell, or 1.6 a nm²", "abbreviations": {"cod": "1,5-cyclooctadiene, C8H12", "hfac": "hexafluoroacetylacetonate, C5HO2F6"}, "face": "θ-CuAl₂(001)", "about": "Part of a network of reactions for the thermal atomic layer deposition of CuAl2 on itself. The slab was cut from the crystal at rev-vdW-DF2's lattice (a = 6.044, c = 4.870 Å), and is 7.1 Å thick, with its lowest 55% of atoms held and Al outermost. In rev-vdW-DF2 it had the lowest surface energy of 29 endings of 9 low-index faces that aren't polar, each in its smallest cell, at chemical potentials midway between those of the film's equilibria with its two neighbouring solids. In rev-vdW-DF2's tests of this slab with Cl, CO and an adatom, a finer k-mesh than the energies' moved an energy of adsorption by up to 0.07 eV (5.8%), a wider cell (where the site was the same) by 0.02 eV (1.8%), and more held layers by 0.10 eV (8.0%), where the percentages are of those energies' mean size. The film is taken to be this form of the crystal, though it may grow in another, or be amorphous.", "method": "Plane-wave PAW DFT in our DFT code. rev-vdW-DF2 made the structures and vibrations, from starts that learned potentials proposed, and r²SCAN+rVV10, optB88-vdW and RPBE are single points on those structures. optB88-vdW is close kin to rev-vdW-DF2, so their agreement shows little. RPBE has no dispersion, so it binds large fragments too weakly, to the slab and to each other. A star marks what is adsorbed. Energies are electronic, with no zero-point energy unless they say so. PET-MAD ran with D3 dispersion. The slab is Al80Cu30, with its lowest 60 atoms held, in a cell of 1.83 nm² by 30 Å, with a dipole correction. Its k-mesh is 2×2 shifted for structures and 3×3 for energies, which are extrapolated from a Gaussian smearing of 0.2 eV. Each energy had a search for lower electronic states. rev-vdW-DF2's also tested for a magnet, and the other methods have spin only where it found one. In a bond or a structure the slab's atoms are marked (s) and the layer's (l), and z is from the slab's highest atom under the layer alone. Atoms count as bonded within 1.22 times the sum of their covalent radii plus 0.1 Å, and hollows of different stacking aren't told apart. Wavenumbers are with the slab held still, so by the reduced mass the stretch of a bond to one of its atoms is too low, by up to about half where that atom is much the lighter. The layer is held still too, so the stretch of a heavy atom's bond to one of its light atoms can be several times too low. The layer's copies are spectators, and whatever the equation names is added to them. Every structure has that same count, which stay whole on the slab but are arranged anew, and its energy is taken against the layer alone, as its own search arranged it, which needn't be the lowest way. What is added can squeeze the spectators into the rest of a small cell, which can cost more than on a wide face at this coverage. Only a metal atom that is added, bare or in a complex, may bond to spectators, and not if one of its ligands is their like. Any other bond to one counts as another species, and so as another step. Whether such a layer would form, or last at a process's temperature, isn't tested here.", "the_layer_alone_in_rev-vdW-DF2": {"copies_by_their_bonds": {"C to 1 Al; O to 1 Al; O to 2 Al": 1, "C to 1 Al; O to 2 Al (×2)": 1, "C to 1 Al (×2); C to 2 Al; O to 2 Al (×2)": 1}, "it_rebuilds_the_face": "It moves atoms of the slab by up to about 1.0 Å."}, "known_errors": ["Against 9 binding energies of H, O and small molecules on Ru, Rh and Ir, derived from measurements, the mean absolute error was 0.33 eV (29% of the mean size) in rev-vdW-DF2, 0.49 (43%) in r²SCAN+rVV10, 0.33 (29%) in optB88-vdW and 0.29 (25%) in RPBE. In rev-vdW-DF2, all of them were too strong. RPBE's error is mostly that of NH₃ and two alkanes, which it binds too weakly or not at all. In rev-vdW-DF2, 7 differences between them of over 0.2 eV (0.61 on average) were 25% off, and 100% had the right sign. So rev-vdW-DF2 missed our pass mark (0.2 eV and 25%, with differences under 50% off and 85% right in sign). Trends between faces are barely tested. No measured case had a halogen, a precursor or a large ligand, or was on Mo or a compound.", "In all 26 whole reactions that were checked against tabulated enthalpies (of metal halides, carbonyls and RuO₄), all four methods put the way from the gaseous precursor to the film too far uphill, by a mean 1.6 to 1.9 eV a molecule (47% to 57% of the mean size). Their spread doesn't show this error, and how it's shared among the steps is unknown.", "That check is of clean faces. Among spectators only two values were checked, water's binding among O on Ru and CO's barrier to burning among O on Rh (with 0.44 of a layer, against the measured 0.5), and the mean absolute error was 0.18 eV (20% of the mean size) in rev-vdW-DF2, 0.33 (37%) in r²SCAN+rVV10, 0.18 (21%) in optB88-vdW and 0.27 (30%) in RPBE. These are too few for a pass.", "A lower arrangement may exist. A fragment that is no step's reactant has seldom had such a start.", "Of 161 random states and tops on covered faces, a search twice as long from another seed found one lower by over 0.1 eV for 29 (18%), by 1.12 eV at most, and only a higher one for 25. It found one for 1 of the 2 that had none.", "In 14 random cases with no spin in the narrower cells, VASP's r²SCAN+rVV10 gave the saddles' heights over their two ends within 0.008 eV of this program's on average (1.0% of their mean size), and 0.04 eV at worst."], "search": "The learned potential PET-MAD relaxed 112 starts, and then 96 changes to the lowest. The starts brought the free molecule down onto the layer or into a hole in it, or took its poses from the clean face, so a lower form may lie behind a barrier. One more had DFT's state on the clean face, held while the spectators settled. Some were set aside, as it broke up (15 starts); a spectator broke up (6 starts). Another learned potential relaxed the lowest again. DFT relaxed 7 of the proposed structures. The given state is from one that was taken from the path of a step.", "reaction": "Cu(hfac)(cod)(g) → Cu(hfac)(cod)*", "its_energy_eV": {"covered": {"rev-vdW-DF2": -2.53, "r²SCAN+rVV10": -2.91, "optB88-vdW": -3.04, "RPBE": 0.39, "range": "3.43 eV, 155% of their mean size (0.51 eV without RPBE)", "signs": "differ, but only by RPBE's"}, "clean": {"rev-vdW-DF2": -3.12, "r²SCAN+rVV10": -3.27, "optB88-vdW": -3.44, "RPBE": -0.78}}, "rise_from_the_clean_face_eV": {"rev-vdW-DF2": 0.59, "r²SCAN+rVV10": 0.36, "optB88-vdW": 0.39, "RPBE": 1.17, "range": "0.81 eV, 129% of their mean size (0.23 eV without RPBE)", "signs": "agree"}, "entrance": "PET-MAD pressed the molecule through the layer onto the slab and lifted it off in several ways, and DFT relaxed only the highest point of the lowest one or two, with the height of its centre held and springs that keep its bonds from stretching far, which can raise it. A point whose layer then moved by over 0.8 Å is passed over, so the easiest way in may be lower. It lay 3.1 Å from the slab, and at -0.69 eV against the free molecule in rev-vdW-DF2. So no clear barrier over the gas was seen, but the potential may hide one further in. The layer moved by up to 0.4 Å in that relaxation, so a point further in may lie higher.", "in_rev-vdW-DF2": {"bonded": "Cu to 3 Al; O to 1 Al (×2); C to 1 Al", "bonded_on_the_clean_face": "Cu to 1 Al; O to 1 Al; C to 1 Al; O to 2 Al", "bonds_to_the_slab_Å": {"Cu1–Al(s)": [2.44, 2.6, 2.87], "O22–Al(s)": [1.82], "C23–Al(s)": [2.17], "O27–Al(s)": [1.85]}, "own_bonds_Å": {"Cu1–C2": 2.17, "Cu1–C4": 2.31, "C2–C4": 1.37, "C4–C6": 1.5, "C6–C9": 1.54, "C9–C12": 1.51, "C12–C14": 1.34, "C14–C16": 1.5, "C2–C19": 1.5, "C16–C19": 1.54, "O22–C23": 1.42, "C23–C24": 1.47, "C24–C26": 1.36, "Cu1–O27": 2.2, "C26–O27": 1.36, "C26–C28": 1.52, "C28–F29": 1.35, "C28–F30": 1.35, "C28–F31": 1.38, "C23–C32": 1.52, "C32–F33": 1.37, "C32–F34": 1.36, "C32–F35": 1.35}, "bader_charge_e": -2.35, "bader_charges_e": {"Cu1": -0.11, "C2": -0.1, "C4": -0.08, "C6": 0.05, "C9": 0.06, "C12": -0.04, "C14": -0.04, "C16": 0.05, "C19": 0.06, "O22": -1.29, "C23": 0.08, "C24": -0.05, "C26": 0.52, "O27": -1.32, "C28": 1.7, "F29": -0.62, "F30": -0.63, "F31": -0.65, "C32": 1.68, "F33": -0.64, "F34": -0.63, "F35": -0.65}, "work_function_eV": {"the_layer_alone": 5.11, "with_it": 4.61}, "to_the_nearest_spectators_Å": ["H3–F(l) 2.33", "F33–F(l) 2.62", "Cu1–F(l) 3.00"], "structure_Å": "Cu1 0.00 0.00 1.34; C2 0.01 -0.88 3.33; H3 0.00 -1.90 2.93; C4 1.21 -0.23 3.30; H5 2.03 -0.76 2.80; C6 1.65 1.00 4.04; H7 2.66 0.78 4.42; H8 1.79 1.83 3.33; C9 0.80 1.47 5.24; H10 1.31 2.35 5.65; H11 -0.19 1.81 4.93; C12 0.72 0.42 6.32; H13 1.47 0.52 7.12; C14 -0.11 -0.63 6.43; H15 0.01 -1.27 7.31; C16 -1.23 -1.06 5.52; H17 -1.21 -2.16 5.45; H18 -2.20 -0.82 5.99; C19 -1.23 -0.48 4.09; H20 -2.11 -0.87 3.57; H21 -1.35 0.60 4.12; O22 -2.23 0.47 1.11; C23 -2.92 1.68 1.37; C24 -2.11 2.82 1.84; H25 -2.68 3.61 2.34; C26 -0.77 3.03 1.79; O27 0.16 2.19 1.25; C28 -0.18 4.25 2.46; F29 0.71 3.92 3.43; F30 -1.11 5.04 3.03; F31 0.52 5.07 1.59; C32 -4.01 1.45 2.41; F33 -4.89 2.51 2.37; F34 -3.59 1.38 3.70; F35 -4.72 0.32 2.18; Al(s) 0.36 2.09 -0.59; Al(s) -1.77 -0.10 -0.56; Al(s) 1.08 -1.07 -0.56; Al(s) -3.88 2.18 -0.50; F(l) 1.88 -3.25 2.71; F(l) -7.10 1.34 3.17; F(l) -1.79 -2.42 1.34"}, "notes": ["Cu(hfac)(cod)* is bound differently on the clean face (Cu to 1 Al; O to 1 Al; C to 1 Al; O to 2 Al), so the two faces' values are of unlike states."], "doubts": ["Some of these results are doubtful; see the notes after them."], "notes_on_the_results": {"doubts": ["Cu(hfac)(cod)*, with the layer, moves an atom of the slab by about 0.82 Å, so it doesn't simply lie on the face as that was cut.", "In rev-vdW-DF2 1 of 7 starts of Cu(hfac)(cod)* didn't stay as they were. The lowest of those became Cu(cod)* + hfac*, 0.78 eV above the given state, which may be short-lived.", "On PET-MAD 18 of 112 starts of Cu(hfac)(cod)* broke up, so it may split where it reaches the slab, as most of those starts put it in a ready hole in the layer. Its state is only the lowest that stayed whole.", "In rev-vdW-DF2 4 of 5 starts of Cu(hfac)(cod)* on the clean face didn't stay as they were. The lowest of those became Cu(cod)* + hfac*, 0.62 eV below the given state, which may be short-lived.", "On PET-MAD 19 of 112 starts of Cu(hfac)(cod)* on the clean face broke up, so it may split as it lands. Its state is only the lowest that stayed whole."]}, "run_times": ["a search for a fragment's layers with the learned potential PET-MAD (208 atoms): 3,384 s on 16 vCPUs (AMD EPYC).", "anneals by molecular dynamics, and relaxations with a learned potential, and not DFT (152 atoms): 115 s on one shared H100.", "relaxations with a learned potential, and not DFT, 2 runs (152 to 187 atoms): 2 s each on one shared H100.", "rev-vdW-DF2 relaxation of a slab in our DFT code, 12 runs (152 to 187 atoms): 135 to 1,696 s each on 16 vCPUs (AMD EPYC, Intel Xeon).", "rev-vdW-DF2 single point on a slab in our DFT code, with a search for lower electronic states, 3 runs (152 atoms): 77 to 231 s each on 16 vCPUs (AMD EPYC, Intel Xeon).", "a search for a fragment's poses with the learned potential PET-MAD (145 atoms): 3,083 s on 16 vCPUs (AMD EPYC).", "a search for a fragment's poses among spectators with the learned potential PET-MAD (187 atoms): 4,496 s on 16 vCPUs (AMD EPYC).", "a search for spectators' places around a held fragment with the learned potential PET-MAD (187 atoms): 622 s on 16 vCPUs (Intel Xeon).", "a run of our DFT code that needed more memory, 4 runs (152 to 187 atoms): 240 to 619 s each on 16 vCPUs (AMD EPYC, Intel Xeon).", "rev-vdW-DF2 single point on a slab in our DFT code, with a search for lower electronic states, 4 runs (152 to 187 atoms): 243 to 781 s each on 32 vCPUs (AMD EPYC, Intel Xeon).", "r²SCAN+rVV10 single point on a slab in our DFT code, with a search for lower electronic states, 4 runs (152 to 187 atoms): 441 to 913 s each on 16 vCPUs (Intel Xeon).", "optB88-vdW single point on a slab in our DFT code, with a search for lower electronic states, 4 runs (152 to 187 atoms): 153 to 301 s each on 16 vCPUs (AMD EPYC, Intel Xeon).", "RPBE single point on a slab in our DFT code, with a search for lower electronic states, 4 runs (152 to 187 atoms): 159 to 339 s each on 16 vCPUs (AMD EPYC, Intel Xeon).", "rev-vdW-DF2 force constants of an adsorbate by finite differences in our DFT code, 6 runs (187 atoms): 1,470 to 2,739 s each on 16 vCPUs (Intel Xeon).", "rev-vdW-DF2 relaxation with a molecule's height held in our DFT code, with the learned potential PET-MAD choosing the steps, 2 runs (187 atoms): 1,673 to 2,195 s each on 16 vCPUs (Intel Xeon)."]}